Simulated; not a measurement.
{"formula": "C10H11N3OS", "space_group": "P-1", "property": "Bader charges", "method": {"name": "r²SCAN+rVV10, with Bader's analysis of the density", "program": "our DFT code", "known_error": "In our tests on over 100 crystals, our DFT code's and VASP's mean charges of an element differed by 0.01 e in the median, and by about 0.3 e at most, in perchlorates, where our DFT code's match a calculation with all the electrons."}, "notes": ["Sites are numbered by element in the order of the structure's list, and are given only where an element's atoms differ by 0.05 e or more.", "A Bader charge is not an oxidation state: in a salt it's usually smaller, and in an alloy it also counts how the atoms share the space.", "Our own script averages the atoms' charges, and gives any maximum of the density on a bond between two like atoms of a non-metal or metalloid to those atoms.", "The remaining notes are on the crystal's structure and ground state.", "In a crystal of molecules, the gap in r²SCAN+rVV10 was typically 35 to 45% narrower than by G₀W₀ in our tests."], "structure": {"cell": {"a": 7.638, "b": 8.76, "c": 9.221, "alpha": 114.67, "beta": 110.93, "gamma": 94.53}, "sites": [["C", "2i", 0.0663, 0.4167, 0.323], ["C", "2i", 0.0817, 0.2912, 0.8905], ["C", "2i", 0.0967, 0.8606, 0.8382], ["C", "2i", 0.1547, 0.0504, 0.9096], ["C", "2i", 0.2276, 0.2108, 0.5611], ["C", "2i", 0.2589, 0.4, 0.0314], ["C", "2i", 0.2467, 0.2198, 0.406], ["C", "2i", 0.3347, 0.1487, 0.0536], ["C", "2i", 0.3871, 0.327, 0.1147], ["C", "2i", 0.3873, 0.1395, 0.6447], ["H", "2i", 0.0226, 0.6577, 0.1791], ["H", "2i", 0.0846, 0.1269, 0.5147], ["H", "2i", 0.2342, 0.3405, 0.6569], ["H", "2i", 0.2629, 0.0972, 0.3194], ["H", "2i", 0.2947, 0.5383, 0.0736], ["H", "2i", 0.3708, 0.3263, 0.4518], ["H", "2i", 0.3614, 0.0013, 0.5557], ["H", "2i", 0.4308, 0.0865, 0.1142], ["H", "2i", 0.3937, 0.1533, 0.7697], ["H", "2i", 0.4696, 0.7922, 0.3291], ["H", "2i", 0.5261, 0.4063, 0.2261], ["O", "2i", 0.1087, 0.6036, 0.8006], ["N", "2i", 0.0298, 0.1196, 0.8294], ["N", "2i", 0.0768, 0.254, 0.2984], ["N", "2i", 0.2124, 0.7808, 0.9026], ["S", "2i", 0.2258, 0.6077, 0.4666]], "relaxed_in": "r²SCAN+rVV10", "starting_structure": "a measured one from the Crystallography Open Database"}, "values": {"mean_charges_e": {"C": 0.32, "H": 0.05, "O": -0.77, "N": -1.05, "S": 0.12}, "charges_of_unlike_sites_e": {"C1": 0.71, "C2": 0.56, "C3": 1.08, "C4": 0.6, "C5": 0.04, "C6": -0.04, "C7": 0.32, "C8": -0.02, "C9": -0.02, "C10": -0.02, "H1": 0.09, "H2": 0.02, "H3": 0.01, "H4": 0.08, "H5": 0.08, "H6": 0.07, "H7": 0.02, "H8": 0.09, "H9": 0.02, "H10": 0.0, "H11": 0.1, "N1": -1.27, "N2": -1.29, "N3": -0.59}, "mean_basin_volumes_Å3": {"C": 9.2, "H": 6.6, "O": 12.6, "N": 13.9, "S": 31.3}}, "ground_state": {"method": "r²SCAN+rVV10", "program": "our DFT code", "energy_above_hull_meV_per_atom": 263, "magnetic_order": "none"}, "run_times": {"this_property": ["Our DFT code, r²SCAN+rVV10 single point with Bader charges (52 atoms, 80 k-points): 32 s on 16 vCPUs (AMD EPYC)."]}}